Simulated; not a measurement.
{"formula": "TiVMn2", "space_group": "P4/mmm", "property": "dilute substitutional solute", "of": {"solute": "Si"}, "method": {"name": "r²SCAN supercell, relaxed in a fixed cell and corrected for its strain", "program": "dft", "known_error": "In pure non-magnetic metals, plain r²SCAN missed 22 measured heats of solution by 0.13 eV on average and up to 0.5, 32 changes of volume by 0.6 Å³ and up to 3.8, with transition metals' the worst, and 18 bindings with a vacancy by 0.07 eV and up to 0.2, and all three heats at saturation were 0.3 to 0.7 eV too high; no compound was checked; no magnet was checked in this functional."}, "notes": ["The remaining notes are on the crystal's structure and ground state.", "r²SCAN can give a metal moments that are too large, or that the real one lacks, and can choose the wrong order."], "values": {"replaces": "V", "heat_of_solution_from_its_element_eV": -1.12, "chemical_potential_of_the_replaced_atom_for_that_heat_from_its_element_eV": -0.41, "heat_of_solution_at_saturation_eV": 0.67, "change_of_volume_Å3_per_solute_atom": -3.3, "solute_moment_μB": -0.1}, "structure": {"cell": {"a": 2.973, "c": 6.077}, "sites": [["Ti", "1a", 0, 0, 0], ["V", "1b", 0, 0, 0.5], ["Mn", "2h", 0.5, 0.5, 0.2622]], "relaxed_in": "r²SCAN", "starting_structure": "a calculated one from the Open Quantum Materials Database"}, "ground_state": {"method": "r²SCAN", "program": "dft", "energy_above_hull_meV_per_atom": 6, "magnetic_order": "ferrimagnetic"}, "notes_on_the_results": {"notes": ["One atom of Si took the place of one of V or Ti or Mn in a ferrimagnetic supercell of 64 atoms that repeats every 10.4 Å, and the atoms were relaxed in the fixed cell. Each of three unlike sites was calculated.", "Its heat of solution on V is −1.12 eV, counted from Si (space group Fd-3m), so dissolving it gives off heat. That is for the growth of the host that favours the solute most, with a chemical potential, counted from the element at 0 K, of −0.41 eV for V, in equilibrium with solid Ti₂VMn₃ from Alexandria, solid TiV₂Mn₃ from OQMD and solid TiMn₂ from the Materials Project. The heat would be −1.00 eV on Ti and −0.96 eV on Mn, in the growth that favours each. So those differences needn't be site preferences. The Si prefers the site of V to that of Ti by 0.12 eV where the host is grown poorest in V or Ti, and the site of Mn to that of V by 0.06 eV where it is poorest in Mn. At saturation the heat on V is 0.67 eV, with chemical potentials, counted from the elements at 0 K, of −1.79 eV for Si and −0.41 eV for V, in equilibrium with solid Ti₂VMn₃ from Alexandria, solid TiV₂Mn₃ from OQMD, solid TiMn₂ from the Materials Project and solid Ti₅Si₃ from the Materials Project. That heat depends on how stable solid Ti₂VMn₃ and solid TiV₂Mn₃ really are, for which only a predicted structure was used. The higher the heat at saturation, the less dissolves.", "With the Si on V, relaxing moves the nearest atoms: 8 Mn by under 0.01 Å; 4 V by 0.06 Å inwards; 2 Ti by 0.05 Å inwards. The Si stays on the site, and as nearest neighbours has 8 Mn at 2.55 Å, 4 V at 2.92 Å and 2 Ti at 2.99 Å. By the cell's stress and the host's bulk modulus, each atom of Si would shrink the crystal by 3.3 Å³, or 25% of a mean atom's volume. The Si has a moment of 0.10 μB, against the host's. It changes the crystal's net moment by +2.59 μB.", "On Ti the Si would change the volume by −11.5 Å³, has a moment of 0.12 μB against the host's, and has 8 Mn at 2.59 Å, 4 Ti at 2.93 Å and 2 V at 2.99 Å. On Mn it would change the volume by +10.4 Å³, has next to no moment, and has 4 V at 2.55 Å, 4 Ti at 2.68 Å and 5 Mn at 2.74 to 2.95 Å.", "No site between the atoms was calculated. Each cell was relaxed again after the Si had been pushed 0.3 Å off its place, so that no symmetry could hold it. That gained no more than 0.02 eV. A lower form may still have been missed. Zero-point motion and the entropy of vibrations are left out."]}, "run_times": {"this_property": ["Choice of a supercell: 3 s on 16 vCPUs (AMD EPYC).", "r²SCAN single point, 3 runs (4 atoms, 3,072 k-points, spin-polarised): 33 to 38 s each on 4 vCPUs (Intel Xeon), summing to 1.8 min.", "r²SCAN single point, 3 runs (64 atoms, 192 k-points, spin-polarised): 2.6 to 5.4 min each on 16 vCPUs (Intel Xeon), summing to 12 min.", "r²SCAN relaxation in a fixed cell, 9 runs (64 atoms, 3×3×3 k-mesh, spin-polarised): from 60 s to 7.8 min (both of those: 5 steps) on 16 vCPUs, summing to 27 min.", "Together these used 10 vCPU-hours.", "Its runs, timed or not, include those on the perfect crystal, but not any shared ones behind its elements' energies and its competing phases."]}}